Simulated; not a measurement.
{"formula": "CuSeO4", "space_group": "P2_1/m", "property": "electric field gradients and quadrupole couplings", "method": {"name": "r²SCAN", "program": "dft", "known_error": "In our tests on 74 crystals, none a known magnet or with a U, 83 quadrupole couplings lay typically 10% from the measured ones, but small ones can be far off, and in four salts with nearly degenerate d orbitals Fe's Mössbauer splittings were mostly 1.6 to 3 times too large."}, "notes": ["The gradients are for atoms at rest. Vzz is the tensor's principal value of largest size. A coupling is the size of eQVzz/h, for the isotope's tabulated quadrupole moment Q (Stone, IAEA, INDC(NDS)-0833, 2021). A site's number counts its element's sites in the structure's order.", "The gradients are those of the magnetic state, whose order, uneven filling of the orbitals or slight distortion can give a site a gradient or an asymmetry that the structure's symmetry forbids. Where it makes a site's atoms differ, the largest is given. An NQR line leaves out the hyperfine field of that order, which would split it.", "The remaining notes are on the crystal's structure and ground state.", "r²SCAN binds monovalent Cu in oxides too weakly against divalent Cu and the metal, by about 0.1 eV for each Cu atom in our test against measurement. So it makes Cu₂O unstable against CuO and Cu, though the real one is stable.", "r²SCAN can choose the wrong magnetic order, or give one to a crystal that really has none."], "caution": "The crystal's structure or ground state is in some doubt; see the notes after the results.", "values": {"sites": {"Cu": {"Vzz_1e21_V_per_m2": -17.4, "asymmetry": 0.32, "Vzz_axis": "at 84° to its shortest bond (to O)", "isotope": "63Cu", "quadrupole_coupling_size_MHz": 92.8, "highest_NQR_line_MHz": 47.2}, "Se": {"Vzz_1e21_V_per_m2": -5.43, "asymmetry": 0.5}, "O1": {"Vzz_1e21_V_per_m2": 18.4, "asymmetry": 0.15, "isotope": "17O", "quadrupole_coupling_size_MHz": 11.4, "highest_NQR_line_MHz": 3.39}, "O2": {"Vzz_1e21_V_per_m2": 16.6, "asymmetry": 0.71, "isotope": "17O", "quadrupole_coupling_size_MHz": 10.3, "highest_NQR_line_MHz": 2.85}, "O3": {"Vzz_1e21_V_per_m2": 18.0, "asymmetry": 0.41, "isotope": "17O", "quadrupole_coupling_size_MHz": 11.1, "highest_NQR_line_MHz": 3.24}}}, "structure": {"cell": {"a": 4.706, "b": 6.535, "c": 5.088, "beta": 110.8}, "sites": [["Cu", "2a", 0, 0, 0], ["Se", "2e", 0.3611, 0.25, 0.6696], ["O", "2e", 0.2841, 0.25, 0.331], ["O", "2e", 0.7467, 0.25, 0.8303], ["O", "4f", 0.2374, 0.0383, 0.7662]], "relaxed_in": "r²SCAN", "starting_structure": "a calculated one from the Materials Project"}, "ground_state": {"method": "r²SCAN", "program": "dft", "energy_above_hull_meV_per_atom": 13, "magnetic_order": "antiferromagnetic"}, "notes_on_the_results": {"notes": ["By Löwdin's projections, Cu's d orbitals hold 9.24 electrons, and dxy + dx²−y² − (dxz + dyz)/2 − dz² is −0.64, with z along the axis of Vzz. These counts move charge from anions to cations, so they compare only between sites with like neighbours, and to about 0.03 electron. A positive imbalance makes Vzz more positive, but uneven p orbitals, which aren't counted, often outweigh it.", "The remaining notes are on the crystal's structure and ground state.", "The crystal's relaxation began in space group Cmcm with 12 atoms in the primitive cell, and didn't keep that symmetry.", "The crystal lies 13 meV per atom above another structure of this formula, one from the Materials Project in space group Pnma.", "Without a U, the gap in r²SCAN of a compound with moments on an open d shell can be several times too narrow."]}, "run_times": {"this_property": ["r²SCAN single point with electric field gradients (24 atoms, 400 k-points, spin-polarised): 45 s on 16 vCPUs (AMD EPYC).", "r²SCAN single point (24 atoms, 400 k-points, spin-polarised): 78 s on 16 vCPUs (AMD EPYC).", "Together these used 33 vCPU-minutes."]}}